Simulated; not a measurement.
{"formula": "Zr3Cu3C", "space_group": "Fd-3m", "property": "relaxed structure and formation energy", "method": {"name": "r²SCAN", "program": "dft", "known_error": "On alloys and other crystals with few anions or none in our tests, it missed measured formation enthalpies by 0.05 eV per atom and volumes by 1.5% on average. Its competing phases and elements may have used any of our builds. Put on one zero, their energies agreed within 0.13 meV per atom in nine of ten, but about one magnetic run in fifty ended in another state."}, "notes": ["A learned potential took the relaxation's first steps, and DFT finished it. No distortion of lower symmetry was looked for, except any that an order of spins or orbitals brings, so the crystal may be unstable against one.", "The hull is built from a list of measured and predicted phases of these elements, in the same method. Most of those were relaxed by a learned potential and then loosely by DFT, which in a few left the potential's cell as it was.", "In our tests the cohesive energies of 22 transition metals missed by 0.4 eV per atom on average, and a compound carries its elements' errors in proportion.", "The states at the Fermi level are averaged over about 0.1 eV.", "A label such as Cu1 counts that element's sites, in the structure's order.", "The formation energy is relative to ω-Zr (lower in r²SCAN than its usual form), fcc Cu and graphite.", "Our list of phases has no other structure of this formula, so none was compared."], "structure": {"origin_choice": 2, "cell": {"a": 11.951}, "sites": [["Zr", "48f", 0.43, 0.125, 0.125], ["Cu", "16c", 0, 0, 0], ["Cu", "32e", 0.2034, 0.2034, 0.2034], ["C", "16d", 0.5, 0.5, 0.5]], "relaxed_in": "r²SCAN", "before_relaxation": {"source": "a calculated one from the Alexandria database", "space_group": "Fd-3m", "origin_choice": 2, "cell": {"a": 12.024}, "sites": [["Zr", "48f", 0.431, 0.125, 0.125], ["Cu", "16c", 0, 0, 0], ["Cu", "32e", 0.2042, 0.2042, 0.2042], ["C", "16d", 0.5, 0.5, 0.5]]}}, "values": {"formation_energy_eV_per_atom": -0.402, "energy_above_hull_meV_per_atom": 31, "cohesive_energy_eV_per_atom": 5.6, "band_gap_eV": 0.0, "states_at_fermi_level_per_eV_per_atom": 0.63, "unenhanced_sommerfeld_coefficient_mJ_per_K2_per_mol_of_atoms": 1.48, "density_g_per_cm3": 7.41, "volume_Å3_per_atom": 15.24, "magnetic_order": "none", "dimensions_of_bonding": 3, "is_polar": false, "nearest_neighbours_Å": {"Zr–C": 2.27, "Cu–Cu": 2.56}, "neighbours": {"Zr": "2 C at 2.27 Å (137° apart), 6 Cu (2 at 2.91 and 4 at 3.01 Å) and 8 Zr (4 at 3.13 and 4 at 3.30 Å)", "Cu1": "6 Cu at 2.56 Å and 6 Zr at 3.01 Å [icosahedron]", "Cu2": "6 Cu (3 at 2.56 and 3 at 2.65 Å) and 6 Zr (3 at 2.91 and 3 at 3.01 Å) [icosahedron]", "C": "6 Zr at 2.27 Å [CZr₆ octahedron]"}, "lowest_mixture_of_other_formulas": [{"formula": "Zr3Cu8", "space_group": "Pnma", "share_of_atoms": 0.363, "formation_energy_eV_per_atom": -0.181, "structure_is_from": "the Materials Project"}, {"formula": "Zr3C2", "space_group": "Fddd", "share_of_atoms": 0.357, "formation_energy_eV_per_atom": -0.885, "structure_is_from": "OQMD"}, {"formula": "Zr7Cu10", "space_group": "Cmce", "share_of_atoms": 0.28, "formation_energy_eV_per_atom": -0.183, "structure_is_from": "the Materials Project"}], "energy_above_that_mixture_meV_per_atom": 31}, "notes_on_the_results": {"notes": ["No lower state came from starting with parallel or opposed spins."]}, "run_times": {"relaxation_and_ground_state": ["The learned potential PET-MAD, first guess at the structure, which DFT may not use (28 atoms): 14 s on 4 vCPUs (Intel Xeon).", "r²SCAN single point, 3 runs (28 atoms): from 28 s (3×3×3 k-mesh, spin-polarised) to 32 s (128 k-points, light settings) on 4 vCPUs (Intel Xeon), summing to 88 s.", "r²SCAN single point, 10 runs: from 13 s (28 atoms, 5×5×5 k-mesh, spin-polarised, light settings) to 63 s (56 atoms, 64 k-points, spin-polarised, light settings) on 16 vCPUs, summing to 5.6 min.", "r²SCAN relaxation (28 atoms, 5×5×5 k-mesh, 5 steps): 33 s on 16 vCPUs (Intel Xeon).", "r²SCAN single point with band energies (28 atoms, 5×5×5 k-mesh, bands at 29 k-points): 24 s on 16 vCPUs (Intel Xeon).", "Together these used 1.9 vCPU-hours."]}}